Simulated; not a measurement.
{"formula": "Mg6MnCrO8", "space_group": "P4/mmm", "property": "magnetic ordering temperature, exchange couplings and magnons", "method": {"name": "r²SCAN linear response, with a classical Monte Carlo", "program": "The DFT code and UppASD 6.0.2"}, "notes": ["These values belong to the calculated collinear order, which may well not be the real one, and another order would have others.", "The spins are turned slightly, with all the electrons free to relax, and the energy is mapped on E = −Σ J e·e over pairs of unit vectors, so a positive J favours parallel spins.", "The response leaves out the U with which the crystal was relaxed.", "The model leaves out anisotropy, which can hold a collinear order against a small gain.", "The Curie–Weiss temperature is much rougher than an ordering temperature, and can have the wrong sign where couplings compete.", "A coupling's neighbours are the number of such pairs that an atom of its first site has, on average.", "An element's sites are numbered as they come in the structure.", "The remaining notes are on the crystal's structure and ground state.", "r²SCAN+U can choose the wrong magnetic order, or give one to a crystal that really has none."], "caution": "Some of these results are doubtful; see the notes after them.", "structure": {"cell": {"a": 4.295, "c": 8.453}, "sites": [["Mg", "1a", 0, 0, 0], ["Mg", "1b", 0, 0, 0.5], ["Mg", "4i", 0, 0.5, 0.2525], ["Mn", "1c", 0.5, 0.5, 0], ["Cr", "1d", 0.5, 0.5, 0.5], ["O", "2e", 0, 0.5, 0.5], ["O", "2f", 0, 0.5, 0], ["O", "2g", 0, 0, 0.2497], ["O", "2h", 0.5, 0.5, 0.2547]], "relaxed_in": "r²SCAN+U (U = 1.7 eV on Mn and 1 eV on Cr)", "starting_structure": "a calculated one from the Materials Project"}, "values": {"curie_temperature_K": null, "mean_field_temperature_K": null, "curie_weiss_temperature_K": 41, "model_keeps_the_order": false, "magnon_bandwidth_meV": null, "mean_spins_with_what_they_induce_μB": {"Mn": 4.96, "Cr": 4.01}, "chief_couplings": [{"pair": "Mn–Cr", "distance_Å": 4.23, "neighbours": 2, "J_meV": -0.01}, {"pair": "Mn–Cr", "distance_Å": 6.03, "neighbours": 8, "J_meV": 0.21}, {"pair": "Mn–Mn", "distance_Å": 4.29, "neighbours": 4, "J_meV": -16.2}, {"pair": "Cr–Cr", "distance_Å": 4.29, "neighbours": 4, "J_meV": 28.7}, {"pair": "Cr–Cr", "distance_Å": 6.07, "neighbours": 4, "J_meV": 1.0}]}, "ground_state": {"method": "r²SCAN+U", "program": "dft", "energy_above_hull_meV_per_atom": 98, "magnetic_order": "ferromagnetic"}, "notes_on_the_results": {"notes": ["An oxide or a halide without a gap is often a false metal, whose couplings can be far from the real crystal's.", "In this calculation it is a metal. The moments on O2 (0.14 μB) and O4 (0.11 μB) count as induced, and not as spins. Induced moments are by Hirshfeld's partitioning.", "All of one atom's couplings add up to: Mn −62.7, Cr +123 meV. The model fades them out between 12 and 24 Å, and each sum is of the faded ones, though the chief couplings are given whole.", "Cooled in UppASD, the model ends in a spiral or canted state, 32 meV per spin below this order. That gain is 67.8% of the cooled state's energy. In that state the Mn–Mn pairs at 4.29 Å that are parallel in this order have a mean cosine of −1.00, and the Mn–Cr pairs at 6.03 Å that are parallel in this order have a mean cosine of +0.02.", "In a classical Monte Carlo (UppASD) the cooled state orders at 234 K, against 467 K in mean field. Since that state isn't the collinear order that was calculated, neither of its temperatures is given as a value. Couplings from small turns may not hold so far from the calculated order, so they suggest only that turning some spins would lower it.", "The response is on a k-mesh of 512 points, with a smearing of 0.1 eV.", "A metal's distant couplings converge slowly. In our test on 142 metals of up to 16 atoms, by the force theorem, a k-mesh 1.5 times as fine, with the couplings faded out by 36 Å, changed the mean-field temperature by a median 1%. It changed those stiffnesses and magnon speeds that we would give as values by a median 3%, and one in ten by over 14%, and it reversed the order's stability against small turns in 9 of the metals.", "The remaining notes are on the crystal's structure and ground state.", "Another structure of this formula, one from the Materials Project in space group P4/mmm too but with its atoms arranged differently, lies 6 meV per atom below the crystal.", "The lowest calculated mixture of competing phases rests on the fitted energy of Mn, with which that metal's compounds are usually off by 0.1 eV for each of its atoms, and seldom by over 0.3. Alloys and other metal-rich compounds of Mn are left out in r²SCAN+U, and one of them might lower the mixture.", "The Cr ions lie on a symmetry axis and, by a rough count from the net moment, may have their d level partly filled, and no run started from a Jahn–Teller distortion that alternates from ion to ion. So r²SCAN+U could have missed a gap that needs such a distortion, or an order of the orbitals or charges.", "The crystal comes out as a metal with its U, which suits insulators: a U favours moments, and an order of charges or orbitals that would open a gap can be missed."]}, "run_times": {"this_property": ["r²SCAN single point (16 atoms, 100 k-points, spin-polarised, light settings): 20 s on 4 vCPUs (AMD EPYC).", "r²SCAN single point with exchange couplings (16 atoms, 512 k-points, spin-polarised): 19 min on 4 vCPUs (Intel Xeon).", "UppASD, classical Heisenberg Monte Carlo temperature scan with the model's ground state (2 spins and 738 couplings per cell, supercells of some thousands of spins): 8.0 min on 2 vCPUs (AMD EPYC).", "Together these used 94 vCPU-minutes."]}}